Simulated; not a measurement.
{"formula": "La2Co3Si5", "space_group": "Ibam", "property": "magnetic ground state among collinear orders", "method": {"name": "r²SCAN", "program": "dft", "known_error": "On metals of V to Ni other than oxides and halides in our tests, it told rightly whether a magnet has a net moment or is an antiferromagnet in 82 of 96, made strong magnets' net moments 14% too large on average, and gave moments to 13 of 22 that have no magnetic order. Its competing phases and elements may have used any of our builds. Put on one zero, their energies agreed within 0.13 meV per atom in nine of ten, but about one magnetic run in fifty ended in another state."}, "notes": ["The moments are spins alone, and a site's is that within a sphere whose radius is about 0.4 of its atom's shortest bond.", "A label such as Co1 counts that element's sites, in the structure's order.", "r²SCAN puts the magnetic metals Cr, Fe and Co too low in energy beside many of their compounds, so one that has been made can seem unstable, most of all where that element is among its competing phases.", "Plain r²SCAN's moments in the antiferromagnetic metals that we tested were about right where the measured ones are large, but 1 to 2 μB too high where those are about 2 μB or less. Plain r²SCAN also gives moments, small or large, to many metals that have no magnetic order."], "caution": "Some of these results are doubtful; see the notes after them.", "structure": {"cell": {"a": 9.73, "b": 11.524, "c": 5.756}, "sites": [["La", "8j", 0.2411, 0.3703, 0], ["Co", "4a", 0, 0, 0.25], ["Co", "8j", 0.114, 0.6336, 0], ["Si", "4b", 0.5, 0, 0.25], ["Si", "8g", 0, 0.2432, 0.25], ["Si", "8j", 0.1427, 0.1069, 0]], "relaxed_in": "r²SCAN", "starting_structure": "a calculated one from the Alexandria database"}, "values": {"magnetic_order": "antiferromagnetic", "kind_of_order_is_decided_in_this_method": false, "net_moment_μB_per_formula_unit": 0.0, "site_moments_μB": {"Co1": [0.95, -0.95], "Co2": [0.2, -0.2, 0.08, -0.08]}, "list_of_orders": [{"order": "the ground state's order (spins opposed in none of the Co1–Co1 pairs at 2.87 Å and half at 7.55 Å)", "energy_meV_per_magnetic_atom": -1.4}, {"order": "parallel spins", "energy_meV_per_magnetic_atom": 0}, {"order": "spins opposed in none of the Co1–Co1 pairs at 2.87 Å and all at 7.55 Å", "energy_meV_per_magnetic_atom": 12.9}, {"order": "spins opposed in half of the Co1–Co1 pairs at 2.87 Å and none at 7.55 Å", "energy_meV_per_magnetic_atom": 27}, {"order": "spins opposed in all of the Co1–Co1 pairs at 2.87 Å and none at 7.55 Å", "energy_meV_per_magnetic_atom": 41}]}, "ground_state": {"method": "r²SCAN", "program": "dft", "energy_above_hull_meV_per_atom": 40}, "notes_on_the_results": {"notes": ["By their coarse meshes of k-points, the list's energies can be several meV off.", "The magnetic order is undecided, since the lowest states are too close to rank with confidence. One of them has a net moment of 0.8 μB per formula unit, and the values are for another. Spins are parallel out to 5.76 Å, and opposed in half of the Co1–Co1 pairs at 7.54 Å and in half at 8.07 Å. That leaves out the Co atoms with smaller moments. The spins form alternating (110) layers, 7.4 Å apart.", "This is the lowest state found from nine collinear starts. The list's distances and energies, per magnetic atom, are from rougher runs with fewer k-points, on the structure relaxed from parallel spins. With the two compared states relaxed and with the full k-points, this state lies 1.4 meV per magnetic atom below parallel spins. The list leaves out further states, from +29 up. The atoms that count as magnetic here are 1/3 of the Co."]}}